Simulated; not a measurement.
{"formula": "YSc6Mg", "space_group": "P-6m2", "property": "electric field gradients and quadrupole couplings", "method": {"name": "r²SCAN", "program": "dft", "known_error": "In our tests on 74 crystals, none a known magnet or with a U, 83 quadrupole couplings lay typically 10% from the measured ones, but small ones can be far off, and in four salts with nearly degenerate d orbitals Fe's Mössbauer splittings were mostly 1.6 to 3 times too large."}, "notes": ["The gradients are for atoms at rest. Vzz is the tensor's principal value of largest size. A coupling is the size of eQVzz/h, for the isotope's tabulated quadrupole moment Q (Stone, IAEA, INDC(NDS)-0833, 2021). A site's number counts its element's sites in the structure's order.", "The gradients are those of the magnetic state, whose order, uneven filling of the orbitals or slight distortion can give a site a gradient or an asymmetry that the structure's symmetry forbids. Where it makes a site's atoms differ, the largest is given. An NQR line leaves out the hyperfine field of that order, which would split it.", "The remaining notes are on the crystal's structure and ground state.", "r²SCAN can give a metal moments that are too large, or that the real one lacks, and can choose the wrong order."], "caution": "Some of these results are doubtful; see the notes after them.", "values": {"sites": {"Y": {"Vzz_1e21_V_per_m2": 1.32, "asymmetry": 0.0}, "Sc1": {"Vzz_1e21_V_per_m2": -0.41, "asymmetry": 0.71, "Vzz_axis": "at right angles to c", "isotope": "45Sc", "quadrupole_coupling_size_MHz": 2.18, "highest_NQR_line_MHz": 0.441}, "Sc2": {"Vzz_1e21_V_per_m2": 0.55, "asymmetry": 0.8, "Vzz_axis": "at right angles to c (towards a neighbouring Mg)", "isotope": "45Sc", "quadrupole_coupling_size_MHz": 2.92, "highest_NQR_line_MHz": 0.582}, "Mg": {"Vzz_1e21_V_per_m2": 0.04, "asymmetry": 0.0, "isotope": "25Mg", "quadrupole_coupling_size_MHz": 0.201, "highest_NQR_line_MHz": 0.06}}}, "structure": {"cell": {"a": 6.66, "c": 5.38}, "sites": [["Y", "1a", 0, 0, 0], ["Sc", "3j", 0.5, 0.5, 0], ["Sc", "3k", 0.8319, 0.1681, 0.5], ["Mg", "1d", "1/3", "2/3", 0.5]], "relaxed_in": "r²SCAN", "starting_structure": "a calculated one from the Alexandria database"}, "ground_state": {"method": "r²SCAN", "program": "dft", "energy_above_hull_meV_per_atom": 88, "magnetic_order": "ferromagnetic"}, "notes_on_the_results": {"notes": ["At Y and Mg, a coarser mesh of k-points may change the gradient by up to a quarter, or by 0.04 × 10²¹ V/m² where it is small.", "Where the asymmetry is near 1, Vzz's sign and axis say little."]}, "run_times": {"this_property": ["r²SCAN single point with electric field gradients, 2 runs (8 atoms, spin-polarised): 45 s (1,200 k-points) and 65 s (2,205 k-points) on 16 vCPUs (AMD EPYC)."]}}